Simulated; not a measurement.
{"series": "Responses to fields and strains: Wurtzites with 1 Lu on cation sites, in a cell of 48 formula units, stress-free", "what_changes": "the host", "about": "These values are gathered from the members' own records, and the series may have further members that aren't given here. A pair of members is compared in the methods that have both. The methods disagree on it if two put it in opposite orders, each by more than any stated margin, and it's otherwise too close to tell if one is within that margin. Signs are counted likewise. A percentage is null where the mean size is within the margin. Agreement between methods doesn't show that they're right.", "quantities": [{"quantity": "the wurtzite phase's static permittivity along c", "methods_and_checks": [{"for": ["Al0.75Sc0.25N", "Al0.67Sc0.33N", "Al0.83Sc0.17N"], "about": "DFT, for one domain at 0 K, from structures that the learned potential PET-MAD proposed. Each functional has its own relaxations. Against measurements, the static permittivity of stress-free cells in r²SCAN+rVV10 had errors of −35 to +15% (9 values) in AlN and its alloys."}, {"for": ["Ga0.75Sc0.25N"], "about": "DFT, for one domain at 0 K, from structures that the learned potential PET-MAD proposed. Each functional has its own relaxations. Against measurements, the static permittivity of stress-free cells in r²SCAN+rVV10 had errors of +0 to +1% (2 values) in GaN."}], "members": [{"member": "Al0.75Sc0.25N", "r²SCAN+rVV10": 12.11, "r²SCAN": 12.12, "PBEsol": 12.96, "LDA": 12.74, "HSE06": 12.0}, {"member": "Al0.67Sc0.33N", "r²SCAN+rVV10": 13.04, "r²SCAN": 13.0, "PBEsol": 14.05, "LDA": 13.91, "HSE06": 12.87}, {"member": "Al0.83Sc0.17N", "r²SCAN+rVV10": 10.96, "r²SCAN": 10.98, "PBEsol": 11.71, "LDA": 11.47, "HSE06": 10.88}, {"member": "Ga0.75Sc0.25N", "r²SCAN+rVV10": 12.67, "r²SCAN": 12.73, "PBEsol": 13.39, "LDA": 13.01, "HSE06": 12.28}], "agreement": {"margin": 0.05, "all methods": {"on_each_member's_sign": {"agree": 4, "disagree": 0}, "on_each_pair's_order": {"agree": 6, "disagree": 0}}, "r²SCAN against r²SCAN+rVV10": {"on_each_member's_sign": {"agree": 4, "disagree": 0}, "on_each_pair's_order": {"agree": 6, "disagree": 0}, "mean_difference": 0.0125, "mean_absolute_difference_as_percent_of_the_mean_size": 0.3, "mean_absolute_difference_in_changes_between_members_as_percent_of_their_mean_size": 4.6}, "PBEsol against r²SCAN+rVV10": {"on_each_member's_sign": {"agree": 4, "disagree": 0}, "on_each_pair's_order": {"agree": 6, "disagree": 0}, "mean_difference": 0.833, "mean_absolute_difference_as_percent_of_the_mean_size": 6.8, "mean_absolute_difference_in_changes_between_members_as_percent_of_their_mean_size": 14.3}, "LDA against r²SCAN+rVV10": {"on_each_member's_sign": {"agree": 4, "disagree": 0}, "on_each_pair's_order": {"agree": 6, "disagree": 0}, "mean_difference": 0.588, "mean_absolute_difference_as_percent_of_the_mean_size": 4.8, "mean_absolute_difference_in_changes_between_members_as_percent_of_their_mean_size": 25.1}, "HSE06 against r²SCAN+rVV10": {"on_each_member's_sign": {"agree": 4, "disagree": 0}, "on_each_pair's_order": {"agree": 6, "disagree": 0}, "mean_difference": -0.188, "mean_absolute_difference_as_percent_of_the_mean_size": 1.5, "mean_absolute_difference_in_changes_between_members_as_percent_of_their_mean_size": 14.6}}}, {"quantity": "the wurtzite phase's e33, in C/m²", "methods_and_checks": [{"for": ["Al0.75Sc0.25N", "Al0.67Sc0.33N", "Al0.83Sc0.17N"], "about": "DFT, for one domain at 0 K, from structures that the learned potential PET-MAD proposed. Each functional has its own relaxations. Against measurements, the constants e of stress-free cells in r²SCAN+rVV10 had errors of −13 to +24% (14 values) in AlN and its alloys."}, {"for": ["Ga0.75Sc0.25N"], "about": "DFT, for one domain at 0 K, from structures that the learned potential PET-MAD proposed. Each functional has its own relaxations. This quantity wasn't checked against measurements in GaN."}], "members": [{"member": "Al0.75Sc0.25N", "r²SCAN+rVV10": 2.24, "r²SCAN": 2.16, "PBEsol": 2.36, "LDA": 2.48, "HSE06": 2.25}, {"member": "Al0.67Sc0.33N", "r²SCAN+rVV10": 2.56, "r²SCAN": 2.45, "PBEsol": 2.73, "LDA": 2.9, "HSE06": 2.56}, {"member": "Al0.83Sc0.17N", "r²SCAN+rVV10": 1.95, "r²SCAN": 1.88, "PBEsol": 2.04, "LDA": 2.14, "HSE06": 1.97}, {"member": "Ga0.75Sc0.25N", "r²SCAN+rVV10": 1.57, "r²SCAN": 1.48, "PBEsol": 1.54, "LDA": 1.64, "HSE06": 1.51}], "agreement": {"margin": 0.015, "all methods": {"on_each_member's_sign": {"agree": 4, "disagree": 0}, "on_each_pair's_order": {"agree": 6, "disagree": 0}}, "r²SCAN against r²SCAN+rVV10": {"on_each_member's_sign": {"agree": 4, "disagree": 0}, "on_each_pair's_order": {"agree": 6, "disagree": 0}, "mean_difference": -0.0875, "mean_absolute_difference_as_percent_of_the_mean_size": 4.2, "mean_absolute_difference_in_changes_between_members_as_percent_of_their_mean_size": 4.0}, "PBEsol against r²SCAN+rVV10": {"on_each_member's_sign": {"agree": 4, "disagree": 0}, "on_each_pair's_order": {"agree": 6, "disagree": 0}, "mean_difference": 0.0875, "mean_absolute_difference_as_percent_of_the_mean_size": 4.9, "mean_absolute_difference_in_changes_between_members_as_percent_of_their_mean_size": 19.3}, "LDA against r²SCAN+rVV10": {"on_each_member's_sign": {"agree": 4, "disagree": 0}, "on_each_pair's_order": {"agree": 6, "disagree": 0}, "mean_difference": 0.21, "mean_absolute_difference_as_percent_of_the_mean_size": 10.1, "mean_absolute_difference_in_changes_between_members_as_percent_of_their_mean_size": 26.4}, "HSE06 against r²SCAN+rVV10": {"on_each_member's_sign": {"agree": 4, "disagree": 0}, "on_each_pair's_order": {"agree": 6, "disagree": 0}, "mean_difference": -0.0075, "mean_absolute_difference_as_percent_of_the_mean_size": 1.1, "mean_absolute_difference_in_changes_between_members_as_percent_of_their_mean_size": 7.7}}}, {"quantity": "the wurtzite phase's d33 with its plane clamped, in pm/V", "methods_and_checks": [{"for": ["Al0.75Sc0.25N", "Al0.67Sc0.33N", "Al0.83Sc0.17N"], "about": "DFT, for one domain at 0 K, from structures that the learned potential PET-MAD proposed. Each functional has its own relaxations. Against measurements, the constants d of stress-free cells in r²SCAN+rVV10 had errors of −22 to +28% (9 values) in AlN and its alloys."}, {"for": ["Ga0.75Sc0.25N"], "about": "DFT, for one domain at 0 K, from structures that the learned potential PET-MAD proposed. Each functional has its own relaxations. This quantity wasn't checked against measurements in GaN."}], "members": [{"member": "Al0.75Sc0.25N", "r²SCAN+rVV10": 9.13, "r²SCAN": 8.75, "PBEsol": 10.66, "LDA": 10.93, "HSE06": 9.26}, {"member": "Al0.67Sc0.33N", "r²SCAN+rVV10": 12.62, "r²SCAN": 11.84, "PBEsol": 15.25, "LDA": 16.05, "HSE06": 12.66}, {"member": "Al0.83Sc0.17N", "r²SCAN+rVV10": 6.96, "r²SCAN": 6.69, "PBEsol": 7.99, "LDA": 8.12, "HSE06": 7.09}, {"member": "Ga0.75Sc0.25N", "r²SCAN+rVV10": 6.05, "r²SCAN": 5.69, "PBEsol": 6.22, "LDA": 6.32, "HSE06": 5.72}], "agreement": {"margin": 0.05, "all methods": {"on_each_member's_sign": {"agree": 4, "disagree": 0}, "on_each_pair's_order": {"agree": 6, "disagree": 0}}, "r²SCAN against r²SCAN+rVV10": {"on_each_member's_sign": {"agree": 4, "disagree": 0}, "on_each_pair's_order": {"agree": 6, "disagree": 0}, "mean_difference": -0.447, "mean_absolute_difference_as_percent_of_the_mean_size": 5.1, "mean_absolute_difference_in_changes_between_members_as_percent_of_their_mean_size": 7.1}, "PBEsol against r²SCAN+rVV10": {"on_each_member's_sign": {"agree": 4, "disagree": 0}, "on_each_pair's_order": {"agree": 6, "disagree": 0}, "mean_difference": 1.34, "mean_absolute_difference_as_percent_of_the_mean_size": 15.4, "mean_absolute_difference_in_changes_between_members_as_percent_of_their_mean_size": 36.0}, "LDA against r²SCAN+rVV10": {"on_each_member's_sign": {"agree": 4, "disagree": 0}, "on_each_pair's_order": {"agree": 6, "disagree": 0}, "mean_difference": 1.67, "mean_absolute_difference_as_percent_of_the_mean_size": 19.2, "mean_absolute_difference_in_changes_between_members_as_percent_of_their_mean_size": 46.3}, "HSE06 against r²SCAN+rVV10": {"on_each_member's_sign": {"agree": 4, "disagree": 0}, "on_each_pair's_order": {"agree": 6, "disagree": 0}, "mean_difference": -0.0075, "mean_absolute_difference_as_percent_of_the_mean_size": 1.8, "mean_absolute_difference_in_changes_between_members_as_percent_of_their_mean_size": 6.7}}}, {"quantity": "the wurtzite phase's thickness coupling kt², in %", "methods_and_checks": [{"for": ["Al0.75Sc0.25N", "Al0.67Sc0.33N", "Al0.83Sc0.17N"], "about": "DFT, for one domain at 0 K, from structures that the learned potential PET-MAD proposed. Each functional has its own relaxations. Against measurements, the coupling of stress-free cells in r²SCAN+rVV10 had errors of −4 to +94% (7 values) in AlN and its alloys."}, {"for": ["Ga0.75Sc0.25N"], "about": "DFT, for one domain at 0 K, from structures that the learned potential PET-MAD proposed. Each functional has its own relaxations. This quantity wasn't checked against measurements in GaN."}], "members": [{"member": "Al0.75Sc0.25N", "r²SCAN+rVV10": 16.0, "r²SCAN": 15.0, "PBEsol": 18.0, "LDA": 19.4, "HSE06": 16.4}, {"member": "Al0.67Sc0.33N", "r²SCAN+rVV10": 21.8, "r²SCAN": 20.1, "PBEsol": 25.1, "LDA": 27.4, "HSE06": 22.1}, {"member": "Al0.83Sc0.17N", "r²SCAN+rVV10": 12.3, "r²SCAN": 11.5, "PBEsol": 13.6, "LDA": 14.6, "HSE06": 12.6}, {"member": "Ga0.75Sc0.25N", "r²SCAN+rVV10": 7.8, "r²SCAN": 7.0, "PBEsol": 7.5, "LDA": 8.2, "HSE06": 7.3}], "agreement": {"margin": 0.15, "all methods": {"on_each_member's_sign": {"agree": 4, "disagree": 0}, "on_each_pair's_order": {"agree": 6, "disagree": 0}}, "r²SCAN against r²SCAN+rVV10": {"on_each_member's_sign": {"agree": 4, "disagree": 0}, "on_each_pair's_order": {"agree": 6, "disagree": 0}, "mean_difference": -1.07, "mean_absolute_difference_as_percent_of_the_mean_size": 7.4, "mean_absolute_difference_in_changes_between_members_as_percent_of_their_mean_size": 6.3}, "PBEsol against r²SCAN+rVV10": {"on_each_member's_sign": {"agree": 4, "disagree": 0}, "on_each_pair's_order": {"agree": 6, "disagree": 0}, "mean_difference": 1.57, "mean_absolute_difference_as_percent_of_the_mean_size": 11.9, "mean_absolute_difference_in_changes_between_members_as_percent_of_their_mean_size": 25.2}, "LDA against r²SCAN+rVV10": {"on_each_member's_sign": {"agree": 4, "disagree": 0}, "on_each_pair's_order": {"agree": 6, "disagree": 0}, "mean_difference": 2.92, "mean_absolute_difference_as_percent_of_the_mean_size": 20.2, "mean_absolute_difference_in_changes_between_members_as_percent_of_their_mean_size": 36.5}, "HSE06 against r²SCAN+rVV10": {"on_each_member's_sign": {"agree": 4, "disagree": 0}, "on_each_pair's_order": {"agree": 6, "disagree": 0}, "mean_difference": 0.125, "mean_absolute_difference_as_percent_of_the_mean_size": 2.6, "mean_absolute_difference_in_changes_between_members_as_percent_of_their_mean_size": 5.9}}}, {"quantity": "the wurtzite phase's C33, in GPa", "methods_and_checks": [{"for": ["Al0.75Sc0.25N", "Al0.67Sc0.33N", "Al0.83Sc0.17N"], "about": "DFT, for one domain at 0 K, from structures that the learned potential PET-MAD proposed. Each functional has its own relaxations. Against measurements, the stiffness of stress-free cells in r²SCAN+rVV10 had errors of −16 to +14% (19 values) in AlN and its alloys."}, {"for": ["Ga0.75Sc0.25N"], "about": "DFT, for one domain at 0 K, from structures that the learned potential PET-MAD proposed. Each functional has its own relaxations. Against measurements, the stiffness of stress-free cells in r²SCAN+rVV10 had errors of −2 to +5% (5 values) in GaN."}], "members": [{"member": "Al0.75Sc0.25N", "r²SCAN+rVV10": 245.0, "r²SCAN": 247.0, "PBEsol": 221.0, "LDA": 227.0, "HSE06": 243.0}, {"member": "Al0.67Sc0.33N", "r²SCAN+rVV10": 203.0, "r²SCAN": 207.0, "PBEsol": 179.0, "LDA": 181.0, "HSE06": 202.0}, {"member": "Al0.83Sc0.17N", "r²SCAN+rVV10": 280.0, "r²SCAN": 281.0, "PBEsol": 255.0, "LDA": 264.0, "HSE06": 278.0}, {"member": "Ga0.75Sc0.25N", "r²SCAN+rVV10": 260.0, "r²SCAN": 261.0, "PBEsol": 247.0, "LDA": 259.0, "HSE06": 264.0}], "agreement": {"margin": 1.5, "all methods": {"on_each_member's_sign": {"agree": 4, "disagree": 0}, "on_each_pair's_order": {"agree": 6, "disagree": 0}}, "r²SCAN against r²SCAN+rVV10": {"on_each_member's_sign": {"agree": 4, "disagree": 0}, "on_each_pair's_order": {"agree": 6, "disagree": 0}, "mean_difference": 2.0, "mean_absolute_difference_as_percent_of_the_mean_size": 0.8, "mean_absolute_difference_in_changes_between_members_as_percent_of_their_mean_size": 4.1}, "PBEsol against r²SCAN+rVV10": {"on_each_member's_sign": {"agree": 4, "disagree": 0}, "on_each_pair's_order": {"agree": 6, "disagree": 0}, "mean_difference": -21.5, "mean_absolute_difference_as_percent_of_the_mean_size": 8.7, "mean_absolute_difference_in_changes_between_members_as_percent_of_their_mean_size": 14.6}, "LDA against r²SCAN+rVV10": {"on_each_member's_sign": {"agree": 4, "disagree": 0}, "on_each_pair's_order": {"agree": 6, "disagree": 0}, "mean_difference": -14.2, "mean_absolute_difference_as_percent_of_the_mean_size": 5.8, "mean_absolute_difference_in_changes_between_members_as_percent_of_their_mean_size": 26.4}, "HSE06 against r²SCAN+rVV10": {"on_each_member's_sign": {"agree": 4, "disagree": 0}, "on_each_pair's_order": {"agree": 6, "disagree": 0}, "mean_difference": -0.25, "mean_absolute_difference_as_percent_of_the_mean_size": 0.9, "mean_absolute_difference_in_changes_between_members_as_percent_of_their_mean_size": 7.7}}}]}